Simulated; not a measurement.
{"formula": "Ca4BiNTe", "space_group": "Cmcm", "property": "large polarons", "method": {"name": "r²SCAN+rVV10, by Fröhlich's model and Feynman's solution of it, from the band masses, the Born charges and the vibrations at Γ, with the response to a field in r²SCAN", "program": "dft", "known_error": "In our tests on six simple semiconductors and halides, the electrons' coupling lay within 20% of the value that follows from measurements in five (listed by Devreese, arXiv:cond-mat/0004497) and was half of it in CuCl (whose measured phonon we took from memory), and holes, edges of d or f bands and compounds of Pb, Bi or Po weren't tested."}, "notes": ["Spin–orbit coupling is left out. Where an edge is made of the levels of Bi or Te, other than s levels, it can change that carrier's mass severalfold, and the other values change with the mass.", "Masses are in electron masses, at the polar phonons' energy from each band edge, and α is the Fröhlich coupling. The model leaves out short-range forces, which can trap a carrier whatever its α.", "Here k is in the reciprocal vectors of the cell that is given.", "The remaining notes are on the crystal's structure and ground state.", "Without spin–orbit coupling, the gap in r²SCAN+rVV10 of a compound of Pb, Bi or Po can be far wider than the real one, as it is in PbTe and Bi₂Te₃.", "With spin–orbit coupling a gap in r²SCAN+rVV10 is usually too narrow, so it needn't be nearer the real one than the gap without."], "caution": "Some of these results are doubtful; see the notes after them.", "structure": {"cell": {"a": 6.768, "b": 15.988, "c": 6.774}, "sites": [["Ca", "4c", 0, 0.0943, 0.25], ["Ca", "4c", 0, 0.4029, 0.25], ["Ca", "8d", 0.25, 0.25, 0], ["Bi", "4c", 0, 0.8936, 0.25], ["N", "4c", 0, 0.2515, 0.25], ["Te", "4c", 0, 0.6067, 0.25]], "relaxed_in": "r²SCAN+rVV10", "starting_structure": "a calculated one from the Alexandria database"}, "values": {"electron_frohlich_coupling": 0.865, "electron_polaron_binding_meV": 30, "electron_polaron_mass_m_e": 0.37, "hole_frohlich_coupling": 0.872, "hole_polaron_binding_meV": 30, "hole_polaron_mass_m_e": 0.44, "mean_longitudinal_polar_phonon_meV": 34}, "ground_state": {"method": "r²SCAN+rVV10", "program": "dft", "energy_above_hull_meV_per_atom": 28, "magnetic_order": "none"}, "notes_on_the_results": {"notes": ["ε∞ is 7.69 and ε₀ is 17.3, and 1/ε∞ − 1/ε₀, as a mean over directions, is 0.0719. The longitudinal polar modes that screen most lie between 18 and 54 meV. One mean stands for them only roughly.", "Electrons, at the zone-boundary point k = (0, 1, 0): the conductivity mass is 0.31, and α uses ⟨√m⟩² = 0.34. Summed over the polar modes, α is 0.87, and with a mean phonon of 34 meV the length √(ħ/2mω) is 18.1 Å. The polaron is bound by 29.7 meV, and its mass is 0.37. With the band's anisotropy, the coupling adds to the polaron's mass, to first order, as α = 0.98 would in a round band. By direction and band, the masses run from about 0.22 to 1.0 or more, so one mass stands for them only roughly.", "Holes, at Γ: the conductivity mass is 0.38, and α uses ⟨√m⟩² = 0.34, over 2 bands. Summed over the polar modes, α is 0.87, and with a mean phonon of 34 meV the length √(ħ/2mω) is 18.1 Å. The polaron is bound by 29.8 meV, and its mass is 0.44. By direction and band, the masses run from about 0.14 to 0.63 or more, so one mass stands for them only roughly.", "Each band within 0.12 eV of an edge is calculated out to 0.4 Å⁻¹ from it, and interpolated smoothly between the calculated directions. The conductivity mass is from the carriers' mean squared speed in those bands, by Boltzmann's weights. Their kT is set to two fifths of the phonons' energy, so that a parabolic band's current would be carried at that energy.", "For the coupling and the range of masses, a band is taken as a parabola in each direction, which understates α and the polaron's mass where it flattens further out. Where it doesn't reach the phonons' energy, the parabola is fitted where it comes nearest to that, and is rough. In the coupling, a split-off band counts by its Boltzmann factor at 300 K, or is left out if it's over 0.04 eV away and flat in some direction. A polaron's mass is the conductivity mass times the factor that Feynman's whole solution gives for the ellipsoid that best fits its band.", "With so narrow a calculated gap, ε∞ and a light band's mass can be far off, and the polarons' values with them."]}, "run_times": {"this_property": ["r²SCAN+rVV10 finite-difference Γ-point phonons with their ground state (14 atoms, 72 k-points): 7.9 min on 16 vCPUs (Intel Xeon).", "r²SCAN DFPT permittivity and Born charges with their ground state (14 atoms, 72 k-points, further k-points of its own for the field's response): 78 s on 16 vCPUs (AMD EPYC).", "r²SCAN+rVV10 single point with band energies, 2 runs (14 atoms, 72 k-points, bands at 56 k-points): 13 to 21 s each on 16 vCPUs (Intel Xeon).", "r²SCAN+rVV10 single point with band energies (14 atoms, 72 k-points, bands at 1 k-point): 13 s on 4 vCPUs (Intel Xeon).", "Together these used 2.6 vCPU-hours."]}}